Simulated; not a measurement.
{"material": "amorphous Sc₀.₆Ge₀.₄O₁.₂₄N₀.₃₁ on 4H-SiC", "family": "amorphous insulators on GaN and silicon carbide", "design": {"channel": "4H-SiC", "host": "Sc", "guest": "Ge", "share": 0.4, "nitrogen": 0.2}, "what": "one periodic stack of amorphous Sc₀.₆Ge₀.₄O₁.₂₄N₀.₃₁ and 4H-SiC(0001), with two interfaces", "formula": "Sc25C120Ge17H24N15O61Si120", "method": "Quenched from the melt with the learned potential PET-MAD, and partly relaxed in r²SCAN with the channel's inner planes held. The barriers use this stack's line-up, HSE06 edges for the channel, and dielectric-dependent PBE0 edges for the vibrating glass. The channel is two mirrored halves, whose backs are capped with hydrogen and face each other across a gap.", "check_against_measurements": {"summary": "Barriers for holes were compared with 18 photoemission values from three groups, mostly of simple oxides on GaN. A change of insulator within one group's values was 0.63 eV off, against 1.03 eV for predicting no change, but among the metal oxides alone it was hardly better than predicting no change. Barriers for electrons failed the same check (1.6 eV off, no better than no change), and oxynitrides, the interface's own dipole and the other properties are unchecked.", "properties": {"barrier for holes": {"bar": "missed, with an error in a change of 0.63 eV, where 0.5 was allowed and predicting no change gives 1.03", "least_change_taken_as_resolved": "0.65 eV"}}, "failed": {"barrier for electrons": "an error in a change of 1.63 eV, against a bar of 0.50 and 1.60 for predicting no change"}}, "known_limit": "Against 12 measured cases on GaN and SiC, ten of this method's conduction edges were within about 0.8 eV, as often high as low. MgO's was about 3 eV too low, and that of an oxide of Al and Ti 1.5 eV too high. So a change in the barrier for electrons between insulators was no better than predicting none.", "caveats": ["By our own rule, a cell is partly crystallised if its cations' strongest Bragg peak is over half a perfect crystal's. Glassy ones have 0.15 to 0.4 of it, and some lie between.", "The hybrid's gaps of these glasses can miss those of real films by about 2 eV either way. Silica's is 9.9 eV against a measured 8.9 (Afanas'ev and Stesmans, 2000), and MgO's barriers on GaN are 2.3 eV for holes and 0.1 for electrons, against a measured 1.2 and 2.8 (Supardan and colleagues, 2019)."], "quench_ps": 13.8, "partly_crystallised": false, "strongest_bragg_peak_of_the_cations": 0.236, "barriers_ev": {"electrons": -0.289, "holes": 1.874}, "r2scan_gap_at_one_k_point_ev": 2.319, "largest_force_left_ev_angstrom": 0.413, "structure_from_learned_potential": {"lattice_angstrom": [[9.228, 5.328, 0.0], [-9.228, 5.328, 0.0], [0.0, 0.0, 45.37]], "sites_fractional": [["Si", 0.9993, 0.4978, 0.6048], ["Si", 0.1642, 0.833, 0.6066], ["Si", 0.999, 0.9994, 0.6051], ["Si", 0.1631, 0.3327, 0.6027], ["Si", 0.3353, 0.6715, 0.6051], ["Si", 0.33, 0.1682, 0.6051], ["Si", 0.4984, 0.5014, 0.602], ["Si", 0.6661, 0.8298, 0.6028], ["Si", 0.5005, 0.0008, 0.6023], ["Si", 0.6639, 0.3321, 0.6041], ["Si", 0.8317, 0.6648, 0.605], ["Si", 0.8322, 0.1669, 0.6049], ["C", 0.1667, 0.6681, 0.5914], ["C", 0.3311, 0.0004, 0.5915], ["C", 0.1651, 0.1661, 0.5898], ["C", 0.3313, 0.5028, 0.5901], ["C", 0.5001, 0.8338, 0.5896], ["C", 0.4977, 0.3325, 0.5904], ["C", 0.667, 0.6652, 0.589], ["C", 0.8327, 0.9997, 0.5908], ["C", 0.6663, 0.1674, 0.5896], ["C", 0.8322, 0.4983, 0.591], ["C", 0.999, 0.8321, 0.5911], ["C", 0.9973, 0.3322, 0.5897], ["Si", 0.1666, 0.6671, 0.5493], ["Si", 0.3322, 0.9999, 0.5491], ["Si", 0.1663, 0.1662, 0.5486], ["Si", 0.3327, 0.501, 0.5485], ["Si", 0.4997, 0.8331, 0.5483], ["Si", 0.4995, 0.3327, 0.5486], ["Si", 0.6673, 0.6666, 0.5481], ["Si", 0.8336, 0.0002, 0.549], ["Si", 0.667, 0.1671, 0.5483], ["Si", 0.8332, 0.4997, 0.549], ["Si", 0.9999, 0.833, 0.5493], ["Si", 0.9991, 0.333, 0.5485], ["C", 0.1667, 0.5, 0.5348], ["C", 0.3333, 0.8333, 0.5348], ["C", 0.1667, 1.0, 0.5348], ["C", 0.3333, 0.3333, 0.5348], ["C", 0.5, 0.6667, 0.5348], ["C", 0.5, 0.1667, 0.5348], ["C", 0.6667, 0.5, 0.5348], ["C", 0.8333, 0.8333, 0.5348], ["C", 0.6667, 1.0, 0.5348], ["C", 0.8333, 0.3333, 0.5348], ["C", 0.0, 0.6667, 0.5348], ["C", 0.0, 0.1667, 0.5348], ["Si", 0.1667, 0.5, 0.493], ["Si", 0.3333, 0.8333, 0.493], ["Si", 0.1667, 1.0, 0.493], ["Si", 0.3333, 0.3333, 0.493], ["Si", 0.5, 0.6667, 0.493], ["Si", 0.5, 0.1667, 0.493], ["Si", 0.6667, 0.5, 0.493], ["Si", 0.8333, 0.8333, 0.493], ["Si", 0.6667, 1.0, 0.493], ["Si", 0.8333, 0.3333, 0.493], ["Si", 0.0, 0.6667, 0.493], ["Si", 0.0, 0.1667, 0.493], ["C", 0.1667, 0.6667, 0.4791], ["C", 0.3333, 0.0, 0.4791], ["C", 0.1667, 0.1667, 0.4791], ["C", 0.3333, 0.5, 0.4791], ["C", 0.5, 0.8333, 0.4791], ["C", 0.5, 0.3333, 0.4791], ["C", 0.6667, 0.6667, 0.4791], ["C", 0.8333, 0.0, 0.4791], ["C", 0.6667, 0.1667, 0.4791], ["C", 0.8333, 0.5, 0.4791], ["C", 0.0, 0.8333, 0.4791], ["C", 0.0, 0.3333, 0.4791], ["Si", 0.1667, 0.6667, 0.4375], ["Si", 0.3333, 0.0, 0.4375], ["Si", 0.1667, 0.1667, 0.4375], ["Si", 0.3333, 0.5, 0.4375], ["Si", 0.5, 0.8333, 0.4375], ["Si", 0.5, 0.3333, 0.4375], ["Si", 0.6667, 0.6667, 0.4375], ["Si", 0.8333, 0.0, 0.4375], ["Si", 0.6667, 0.1667, 0.4375], ["Si", 0.8333, 0.5, 0.4375], ["Si", 0.0, 0.8333, 0.4375], ["Si", 0.0, 0.3333, 0.4375], ["C", 1.0, 0.5, 0.4238], ["C", 0.1667, 0.8333, 0.4238], ["C", 0.0, 0.0, 0.4238], ["C", 0.1667, 0.3333, 0.4238], ["C", 0.3333, 0.6667, 0.4238], ["C", 0.3333, 0.1667, 0.4238], ["C", 0.5, 0.5, 0.4238], ["C", 0.6667, 0.8333, 0.4238], ["C", 0.5, 1.0, 0.4238], ["C", 0.6667, 0.3333, 0.4238], ["C", 0.8333, 0.6667, 0.4238], ["C", 0.8333, 0.1667, 0.4238], ["Si", 1.0, 0.5, 0.382], ["Si", 0.1667, 0.8333, 0.382], ["Si", 0.0, 0.0, 0.382], ["Si", 0.1667, 0.3333, 0.382], ["Si", 0.3333, 0.6667, 0.382], ["Si", 0.3333, 0.1667, 0.382], ["Si", 0.5, 0.5, 0.382], ["Si", 0.6667, 0.8333, 0.382], ["Si", 0.5, 1.0, 0.382], ["Si", 0.6667, 0.3333, 0.382], ["Si", 0.8333, 0.6667, 0.382], ["Si", 0.8333, 0.1667, 0.382], ["C", 0.1667, 0.6667, 0.3681], ["C", 0.3333, 0.0, 0.3681], ["C", 0.1667, 0.1667, 0.3681], ["C", 0.3333, 0.5, 0.3681], ["C", 0.5, 0.8333, 0.3681], ["C", 0.5, 0.3333, 0.3681], ["C", 0.6667, 0.6667, 0.3681], ["C", 0.8333, 0.0, 0.3681], ["C", 0.6667, 0.1667, 0.3681], ["C", 0.8333, 0.5, 0.3681], ["C", 0.0, 0.8333, 0.3681], ["C", 0.0, 0.3333, 0.3681], ["H", 0.1667, 0.6667, 0.3445], ["H", 0.3333, 0.0, 0.3445], ["H", 0.1667, 0.1667, 0.3445], ["H", 0.3333, 0.5, 0.3445], ["H", 0.5, 0.8333, 0.3445], ["H", 0.5, 0.3333, 0.3445], ["H", 0.6667, 0.6667, 0.3445], ["H", 0.8333, 0.0, 0.3445], ["H", 0.6667, 0.1667, 0.3445], ["H", 0.8333, 0.5, 0.3445], ["H", 0.0, 0.8333, 0.3445], ["H", 0.0, 0.3333, 0.3445], ["Si", 0.0004, 0.5041, 0.9986], ["Si", 0.1703, 0.8344, 0.9984], ["Si", 0.9994, 0.9982, 0.0012], ["Si", 0.1647, 0.3315, 0.0003], ["Si", 0.3364, 0.6698, 0.9979], ["Si", 0.3309, 0.1665, 0.0011], ["Si", 0.5004, 0.5014, 0.0002], ["Si", 0.6723, 0.839, 0.9989], ["Si", 0.5028, 0.0025, 0.9995], ["Si", 0.6682, 0.3357, 0.9987], ["Si", 0.8375, 0.6716, 0.9986], ["Si", 0.8351, 0.1684, 0.9994], ["C", 0.1696, 0.6687, 0.0136], ["C", 0.335, 0.0019, 0.0137], ["C", 0.1656, 0.1661, 0.0146], ["C", 0.3339, 0.5007, 0.0134], ["C", 0.5032, 0.8355, 0.0133], ["C", 0.5004, 0.3345, 0.0138], ["C", 0.6683, 0.6682, 0.0131], ["C", 0.8352, 0.0023, 0.0146], ["C", 0.6681, 0.17, 0.0136], ["C", 0.8325, 0.5026, 0.0131], ["C", 0.0026, 0.8329, 0.014], ["C", 0.0006, 0.3359, 0.0138], ["Si", 0.1673, 0.6671, 0.0547], ["Si", 0.3335, 0.9999, 0.0552], ["Si", 0.1662, 0.1665, 0.0558], ["Si", 0.3334, 0.5006, 0.055], ["Si", 0.5005, 0.8336, 0.0548], ["Si", 0.5005, 0.3337, 0.0553], ["Si", 0.6671, 0.6669, 0.0549], ["Si", 0.8332, 0.0004, 0.0555], ["Si", 0.667, 0.1674, 0.055], ["Si", 0.8332, 0.5006, 0.0548], ["Si", 0.0004, 0.8325, 0.0552], ["Si", 0.0, 0.334, 0.055], ["C", 0.1667, 0.5, 0.0692], ["C", 0.3333, 0.8333, 0.0692], ["C", 0.1667, 1.0, 0.0692], ["C", 0.3333, 0.3333, 0.0692], ["C", 0.5, 0.6667, 0.0692], ["C", 0.5, 0.1667, 0.0692], ["C", 0.6667, 0.5, 0.0692], ["C", 0.8333, 0.8333, 0.0692], ["C", 0.6667, 1.0, 0.0692], ["C", 0.8333, 0.3333, 0.0692], ["C", 0.0, 0.6667, 0.0692], ["C", 0.0, 0.1667, 0.0692], ["Si", 0.1667, 0.5, 0.111], ["Si", 0.3333, 0.8333, 0.111], ["Si", 0.1667, 1.0, 0.111], ["Si", 0.3333, 0.3333, 0.111], ["Si", 0.5, 0.6667, 0.111], ["Si", 0.5, 0.1667, 0.111], ["Si", 0.6667, 0.5, 0.111], ["Si", 0.8333, 0.8333, 0.111], ["Si", 0.6667, 1.0, 0.111], ["Si", 0.8333, 0.3333, 0.111], ["Si", 0.0, 0.6667, 0.111], ["Si", 0.0, 0.1667, 0.111], ["C", 0.1667, 0.6667, 0.1249], ["C", 0.3333, 0.0, 0.1249], ["C", 0.1667, 0.1667, 0.1249], ["C", 0.3333, 0.5, 0.1249], ["C", 0.5, 0.8333, 0.1249], ["C", 0.5, 0.3333, 0.1249], ["C", 0.6667, 0.6667, 0.1249], ["C", 0.8333, 0.0, 0.1249], ["C", 0.6667, 0.1667, 0.1249], ["C", 0.8333, 0.5, 0.1249], ["C", 0.0, 0.8333, 0.1249], ["C", 0.0, 0.3333, 0.1249], ["Si", 0.1667, 0.6667, 0.1665], ["Si", 0.3333, 0.0, 0.1665], ["Si", 0.1667, 0.1667, 0.1665], ["Si", 0.3333, 0.5, 0.1665], ["Si", 0.5, 0.8333, 0.1665], ["Si", 0.5, 0.3333, 0.1665], ["Si", 0.6667, 0.6667, 0.1665], ["Si", 0.8333, 0.0, 0.1665], ["Si", 0.6667, 0.1667, 0.1665], ["Si", 0.8333, 0.5, 0.1665], ["Si", 0.0, 0.8333, 0.1665], ["Si", 0.0, 0.3333, 0.1665], ["C", 1.0, 0.5, 0.1802], ["C", 0.1667, 0.8333, 0.1802], ["C", 0.0, 0.0, 0.1802], ["C", 0.1667, 0.3333, 0.1802], ["C", 0.3333, 0.6667, 0.1802], ["C", 0.3333, 0.1667, 0.1802], ["C", 0.5, 0.5, 0.1802], ["C", 0.6667, 0.8333, 0.1802], ["C", 0.5, 1.0, 0.1802], ["C", 0.6667, 0.3333, 0.1802], ["C", 0.8333, 0.6667, 0.1802], ["C", 0.8333, 0.1667, 0.1802], ["Si", 1.0, 0.5, 0.222], ["Si", 0.1667, 0.8333, 0.222], ["Si", 0.0, 0.0, 0.222], ["Si", 0.1667, 0.3333, 0.222], ["Si", 0.3333, 0.6667, 0.222], ["Si", 0.3333, 0.1667, 0.222], ["Si", 0.5, 0.5, 0.222], ["Si", 0.6667, 0.8333, 0.222], ["Si", 0.5, 1.0, 0.222], ["Si", 0.6667, 0.3333, 0.222], ["Si", 0.8333, 0.6667, 0.222], ["Si", 0.8333, 0.1667, 0.222], ["C", 0.1667, 0.6667, 0.2359], ["C", 0.3333, 0.0, 0.2359], ["C", 0.1667, 0.1667, 0.2359], ["C", 0.3333, 0.5, 0.2359], ["C", 0.5, 0.8333, 0.2359], ["C", 0.5, 0.3333, 0.2359], ["C", 0.6667, 0.6667, 0.2359], ["C", 0.8333, 0.0, 0.2359], ["C", 0.6667, 0.1667, 0.2359], ["C", 0.8333, 0.5, 0.2359], ["C", 0.0, 0.8333, 0.2359], ["C", 0.0, 0.3333, 0.2359], ["H", 0.1667, 0.6667, 0.2595], ["H", 0.3333, 0.0, 0.2595], ["H", 0.1667, 0.1667, 0.2595], ["H", 0.3333, 0.5, 0.2595], ["H", 0.5, 0.8333, 0.2595], ["H", 0.5, 0.3333, 0.2595], ["H", 0.6667, 0.6667, 0.2595], ["H", 0.8333, 0.0, 0.2595], ["H", 0.6667, 0.1667, 0.2595], ["H", 0.8333, 0.5, 0.2595], ["H", 0.0, 0.8333, 0.2595], ["H", 0.0, 0.3333, 0.2595], ["O", 0.0074, 0.0011, 0.6407], ["Sc", 0.3242, 0.1419, 0.7872], ["O", 0.912, 0.1221, 0.7097], ["O", 0.3486, 0.6969, 0.642], ["O", 0.8471, 0.6887, 0.9618], ["N", 0.9959, 0.5124, 0.9619], ["O", 0.6493, 0.3139, 0.6407], ["Ge", 0.4921, 0.3251, 0.9483], ["N", 0.6172, 0.0906, 0.6925], ["Sc", 0.3235, 0.3512, 0.6653], ["N", 0.8837, 0.4135, 0.7595], ["N", 0.6867, 0.8385, 0.9616], ["Ge", 0.8459, 0.8566, 0.9418], ["O", 0.3305, 0.5449, 0.8608], ["N", 0.3449, 0.6709, 0.9603], ["N", 0.7723, 0.1259, 0.7892], ["O", 0.8267, 0.3418, 0.9163], ["Ge", 0.7251, 0.7597, 0.8726], ["O", 0.2866, 0.9793, 0.7031], ["Sc", 0.2149, 0.8755, 0.8476], ["Sc", 0.1582, 0.4975, 0.941], ["O", 0.5426, 0.0825, 0.748], ["O", 0.3191, 0.1737, 0.6416], ["Ge", 0.1766, 0.5573, 0.8737], ["O", 0.8989, 0.5525, 0.8809], ["Sc", 0.0628, 0.4823, 0.7255], ["Sc", 0.5297, 0.687, 0.9359], ["O", 0.5182, 0.1685, 0.802], ["Sc", 0.4204, 0.7405, 0.8326], ["O", 0.1916, 0.0065, 0.8188], ["N", 0.6692, 0.5038, 0.7905], ["Ge", 0.4518, 0.999, 0.714], ["O", 0.8939, 0.3449, 0.7003], ["O", 0.4138, 0.2895, 0.9131], ["O", 0.9804, 0.9058, 0.705], ["O", 0.4819, 0.6226, 0.8068], ["O", 0.6076, 0.2848, 0.8669], ["O", 0.7293, 0.0997, 0.889], ["O", 0.6759, 0.4756, 0.7302], ["O", 0.3292, 0.1834, 0.9647], ["Sc", 0.0057, 0.2795, 0.6725], ["Sc", 0.9408, 0.3547, 0.799], ["Ge", 0.8283, 0.9299, 0.7105], ["O", 0.826, 0.1624, 0.964], ["O", 0.5172, 0.0067, 0.6389], ["O", 0.1826, 0.6427, 0.907], ["Sc", 0.3182, 0.4407, 0.781], ["N", 0.6976, 0.6097, 0.8461], ["Ge", 0.494, 0.4437, 0.7321], ["O", 0.0346, 0.3844, 0.8621], ["O", 0.1605, 0.3243, 0.9645], ["O", 0.1235, 0.887, 0.8838], ["O", 0.6062, 0.8231, 0.8593], ["O", 0.8162, 0.6556, 0.6406], ["Ge", 0.0348, 0.9856, 0.8806], ["Sc", 0.6863, 0.1556, 0.9354], ["O", 0.7923, 0.833, 0.7995], ["O", 0.1298, 0.3653, 0.7495], ["Sc", 0.2123, 0.3376, 0.8471], ["Ge", 0.8673, 0.5921, 0.8457], ["O", 0.0084, 0.4974, 0.6405], ["Ge", 0.5505, 0.7554, 0.7289], ["O", 0.9307, 0.711, 0.759], ["Sc", 0.5338, 0.8526, 0.6655], ["O", 0.172, 0.4755, 0.6877], ["N", 0.6585, 0.3371, 0.9596], ["O", 0.8255, 0.419, 0.8283], ["O", 0.5044, 0.0043, 0.9636], ["Ge", 0.4264, 0.1593, 0.8827], ["O", 0.4673, 0.8709, 0.7949], ["Sc", 0.1322, 0.1932, 0.7351], ["O", 0.4913, 0.8205, 0.9109], ["Sc", 0.0207, 0.8753, 0.7929], ["O", 0.4917, 0.5012, 0.6379], ["N", 0.7273, 0.7241, 0.9112], ["O", 0.4902, 0.457, 0.6928], ["Sc", 0.1538, 0.0106, 0.6682], ["N", 0.4599, 0.5861, 0.7461], ["O", 0.1404, 0.3782, 0.8081], ["Ge", 0.8123, 0.985, 0.7783], ["O", 0.4973, 0.49, 0.9626], ["O", 0.6521, 0.8071, 0.6386], ["O", 0.1901, 0.9601, 0.7625], ["O", 0.1653, 0.8354, 0.6431], ["O", 0.1893, 0.8447, 0.9631], ["Sc", 0.7743, 0.2023, 0.7294], ["O", 0.9738, 0.0063, 0.9155], ["Sc", 0.5786, 0.3524, 0.8265], ["Sc", 0.1723, 0.2174, 0.9266], ["O", 0.2065, 0.6805, 0.8436], ["O", 0.4293, 0.8162, 0.7117], ["O", 0.1924, 0.3873, 0.9097], ["O", 0.1753, 0.1959, 0.6905], ["O", 0.3673, 0.3191, 0.8168], ["Sc", 0.09, 0.829, 0.729], ["N", 0.717, 0.9118, 0.744], ["O", 0.0016, 0.7332, 0.8252], ["O", 0.9973, 0.0504, 0.7705], ["O", 0.8882, 0.9032, 0.8569], ["N", 0.6587, 0.7861, 0.6939], ["Sc", 0.867, 0.5295, 0.9331], ["O", 0.1, 0.672, 0.7079], ["O", 0.1519, 0.1694, 0.8751], ["N", 0.8264, 0.1718, 0.6427], ["O", 0.998, 0.9902, 0.9656], ["O", 0.4778, 0.0536, 0.9084], ["N", 0.3468, 0.2902, 0.7522], ["Ge", 0.6706, 0.1743, 0.6568], ["Sc", 0.157, 0.6392, 0.6668], ["Ge", 0.5601, 0.9495, 0.8825], ["O", 0.1609, 0.3323, 0.6384], ["Ge", 0.5735, 0.0507, 0.7871], ["O", 0.4381, 0.9292, 0.8541], ["Sc", 0.6554, 0.6247, 0.6655], ["Ge", 0.794, 0.5216, 0.7615], ["Sc", 0.3378, 0.8473, 0.9363], ["Sc", 0.8202, 0.3197, 0.8743], ["Ge", 0.6571, 0.6477, 0.8078]]}, "structure_after_r2scan": {"lattice_angstrom": [[9.228, 5.328, 0.0], [-9.228, 5.328, 0.0], [0.0, 0.0, 45.37]], "sites_fractional": [["Si", 0.0, 0.4952, 0.6048], ["Si", 0.1652, 0.8311, 0.6063], ["Si", 0.0012, 0.9984, 0.6051], ["Si", 0.1636, 0.3295, 0.6023], ["Si", 0.3365, 0.6695, 0.6047], ["Si", 0.3317, 0.1678, 0.6049], ["Si", 0.4978, 0.4991, 0.6022], ["Si", 0.6677, 0.8284, 0.6024], ["Si", 0.5004, 0.9989, 0.6024], ["Si", 0.6643, 0.3305, 0.604], ["Si", 0.8334, 0.6634, 0.6046], ["Si", 0.832, 0.1643, 0.6046], ["C", 0.1673, 0.666, 0.5915], ["C", 0.332, 0.999, 0.5915], ["C", 0.1662, 0.1645, 0.5896], ["C", 0.3313, 0.5006, 0.5901], ["C", 0.5012, 0.8326, 0.5897], ["C", 0.499, 0.3321, 0.5904], ["C", 0.6671, 0.6631, 0.5892], ["C", 0.8341, 0.9984, 0.5909], ["C", 0.666, 0.1656, 0.5897], ["C", 0.8333, 0.4966, 0.591], ["C", 0.0001, 0.831, 0.5911], ["C", 0.9977, 0.3301, 0.5897], ["Si", 0.1666, 0.6666, 0.5492], ["Si", 0.3324, 0.9997, 0.5491], ["Si", 0.1664, 0.1658, 0.5485], ["Si", 0.3327, 0.5005, 0.5484], ["Si", 0.4999, 0.833, 0.5482], ["Si", 0.4997, 0.3328, 0.5486], ["Si", 0.6672, 0.666, 0.5481], ["Si", 0.834, 0.0, 0.5489], ["Si", 0.6668, 0.1667, 0.5483], ["Si", 0.8334, 0.4993, 0.549], ["Si", 0.0002, 0.8329, 0.5492], ["Si", 0.9991, 0.3326, 0.5485], ["C", 0.1667, 0.5, 0.5348], ["C", 0.3333, 0.8333, 0.5348], ["C", 0.1667, 1.0, 0.5348], ["C", 0.3333, 0.3333, 0.5348], ["C", 0.5, 0.6667, 0.5348], ["C", 0.5, 0.1667, 0.5348], ["C", 0.6667, 0.5, 0.5348], ["C", 0.8333, 0.8333, 0.5348], ["C", 0.6667, 1.0, 0.5348], ["C", 0.8333, 0.3333, 0.5348], ["C", 0.0, 0.6667, 0.5348], ["C", 0.0, 0.1667, 0.5348], ["Si", 0.1667, 0.5, 0.493], ["Si", 0.3333, 0.8333, 0.493], ["Si", 0.1667, 1.0, 0.493], ["Si", 0.3333, 0.3333, 0.493], ["Si", 0.5, 0.6667, 0.493], ["Si", 0.5, 0.1667, 0.493], ["Si", 0.6667, 0.5, 0.493], ["Si", 0.8333, 0.8333, 0.493], ["Si", 0.6667, 1.0, 0.493], ["Si", 0.8333, 0.3333, 0.493], ["Si", 0.0, 0.6667, 0.493], ["Si", 0.0, 0.1667, 0.493], ["C", 0.1667, 0.6667, 0.4791], ["C", 0.3333, 0.0, 0.4791], ["C", 0.1667, 0.1667, 0.4791], ["C", 0.3333, 0.5, 0.4791], ["C", 0.5, 0.8333, 0.4791], ["C", 0.5, 0.3333, 0.4791], ["C", 0.6667, 0.6667, 0.4791], ["C", 0.8333, 0.0, 0.4791], ["C", 0.6667, 0.1667, 0.4791], ["C", 0.8333, 0.5, 0.4791], ["C", 0.0, 0.8333, 0.4791], ["C", 0.0, 0.3333, 0.4791], ["Si", 0.1667, 0.6667, 0.4375], ["Si", 0.3333, 0.0, 0.4375], ["Si", 0.1667, 0.1667, 0.4375], ["Si", 0.3333, 0.5, 0.4375], ["Si", 0.5, 0.8333, 0.4375], ["Si", 0.5, 0.3333, 0.4375], ["Si", 0.6667, 0.6667, 0.4375], ["Si", 0.8333, 0.0, 0.4375], ["Si", 0.6667, 0.1667, 0.4375], ["Si", 0.8333, 0.5, 0.4375], ["Si", 0.0, 0.8333, 0.4375], ["Si", 0.0, 0.3333, 0.4375], ["C", 1.0, 0.5, 0.4238], ["C", 0.1667, 0.8333, 0.4238], ["C", 0.0, 0.0, 0.4238], ["C", 0.1667, 0.3333, 0.4238], ["C", 0.3333, 0.6667, 0.4238], ["C", 0.3333, 0.1667, 0.4238], ["C", 0.5, 0.5, 0.4238], ["C", 0.6667, 0.8333, 0.4238], ["C", 0.5, 1.0, 0.4238], ["C", 0.6667, 0.3333, 0.4238], ["C", 0.8333, 0.6667, 0.4238], ["C", 0.8333, 0.1667, 0.4238], ["Si", 1.0, 0.5, 0.382], ["Si", 0.1667, 0.8333, 0.382], ["Si", 0.0, 0.0, 0.382], ["Si", 0.1667, 0.3333, 0.382], ["Si", 0.3333, 0.6667, 0.382], ["Si", 0.3333, 0.1667, 0.382], ["Si", 0.5, 0.5, 0.382], ["Si", 0.6667, 0.8333, 0.382], ["Si", 0.5, 1.0, 0.382], ["Si", 0.6667, 0.3333, 0.382], ["Si", 0.8333, 0.6667, 0.382], ["Si", 0.8333, 0.1667, 0.382], ["C", 0.1667, 0.6667, 0.3681], ["C", 0.3333, 0.0, 0.3681], ["C", 0.1667, 0.1667, 0.3681], ["C", 0.3333, 0.5, 0.3681], ["C", 0.5, 0.8333, 0.3681], ["C", 0.5, 0.3333, 0.3681], ["C", 0.6667, 0.6667, 0.3681], ["C", 0.8333, 0.0, 0.3681], ["C", 0.6667, 0.1667, 0.3681], ["C", 0.8333, 0.5, 0.3681], ["C", 0.0, 0.8333, 0.3681], ["C", 0.0, 0.3333, 0.3681], ["H", 0.1667, 0.6667, 0.3445], ["H", 0.3333, 0.0, 0.3445], ["H", 0.1667, 0.1667, 0.3445], ["H", 0.3333, 0.5, 0.3445], ["H", 0.5, 0.8333, 0.3445], ["H", 0.5, 0.3333, 0.3445], ["H", 0.6667, 0.6667, 0.3445], ["H", 0.8333, 0.0, 0.3445], ["H", 0.6667, 0.1667, 0.3445], ["H", 0.8333, 0.5, 0.3445], ["H", 0.0, 0.8333, 0.3445], ["H", 0.0, 0.3333, 0.3445], ["Si", 0.9995, 0.504, 0.9984], ["Si", 0.1682, 0.8351, 0.9986], ["Si", 0.9975, 0.0006, 0.0014], ["Si", 0.1642, 0.3342, 0.0018], ["Si", 0.3344, 0.6699, 0.9978], ["Si", 0.3284, 0.1665, 0.0019], ["Si", 0.4993, 0.5035, 0.0014], ["Si", 0.6702, 0.8381, 0.9997], ["Si", 0.4997, 0.0013, 0.9997], ["Si", 0.6661, 0.3351, 0.9992], ["Si", 0.8362, 0.6715, 0.9996], ["Si", 0.8323, 0.1679, 0.9994], ["C", 0.1677, 0.669, 0.0131], ["C", 0.3331, 0.0021, 0.0136], ["C", 0.1639, 0.1669, 0.0146], ["C", 0.3331, 0.5023, 0.0137], ["C", 0.501, 0.8352, 0.0132], ["C", 0.4988, 0.3348, 0.0137], ["C", 0.6676, 0.6685, 0.0136], ["C", 0.8336, 0.003, 0.0145], ["C", 0.6658, 0.1691, 0.0134], ["C", 0.8318, 0.5024, 0.0129], ["C", 0.0015, 0.8352, 0.0136], ["C", 0.9981, 0.3355, 0.0137], ["Si", 0.1671, 0.667, 0.0547], ["Si", 0.3332, 0.9998, 0.0553], ["Si", 0.1656, 0.1662, 0.056], ["Si", 0.3332, 0.5011, 0.0554], ["Si", 0.5, 0.8335, 0.0549], ["Si", 0.5002, 0.3336, 0.0556], ["Si", 0.667, 0.6669, 0.0554], ["Si", 0.833, 0.0006, 0.0556], ["Si", 0.6665, 0.1671, 0.0551], ["Si", 0.8331, 0.5004, 0.055], ["Si", 0.0003, 0.833, 0.0553], ["Si", 0.9993, 0.3338, 0.0552], ["C", 0.1667, 0.5, 0.0692], ["C", 0.3333, 0.8333, 0.0692], ["C", 0.1667, 1.0, 0.0692], ["C", 0.3333, 0.3333, 0.0692], ["C", 0.5, 0.6667, 0.0692], ["C", 0.5, 0.1667, 0.0692], ["C", 0.6667, 0.5, 0.0692], ["C", 0.8333, 0.8333, 0.0692], ["C", 0.6667, 1.0, 0.0692], ["C", 0.8333, 0.3333, 0.0692], ["C", 0.0, 0.6667, 0.0692], ["C", 0.0, 0.1667, 0.0692], ["Si", 0.1667, 0.5, 0.111], ["Si", 0.3333, 0.8333, 0.111], ["Si", 0.1667, 1.0, 0.111], ["Si", 0.3333, 0.3333, 0.111], ["Si", 0.5, 0.6667, 0.111], ["Si", 0.5, 0.1667, 0.111], ["Si", 0.6667, 0.5, 0.111], ["Si", 0.8333, 0.8333, 0.111], ["Si", 0.6667, 1.0, 0.111], ["Si", 0.8333, 0.3333, 0.111], ["Si", 0.0, 0.6667, 0.111], ["Si", 0.0, 0.1667, 0.111], ["C", 0.1667, 0.6667, 0.1249], ["C", 0.3333, 0.0, 0.1249], ["C", 0.1667, 0.1667, 0.1249], ["C", 0.3333, 0.5, 0.1249], ["C", 0.5, 0.8333, 0.1249], ["C", 0.5, 0.3333, 0.1249], ["C", 0.6667, 0.6667, 0.1249], ["C", 0.8333, 0.0, 0.1249], ["C", 0.6667, 0.1667, 0.1249], ["C", 0.8333, 0.5, 0.1249], ["C", 0.0, 0.8333, 0.1249], ["C", 0.0, 0.3333, 0.1249], ["Si", 0.1667, 0.6667, 0.1665], ["Si", 0.3333, 0.0, 0.1665], ["Si", 0.1667, 0.1667, 0.1665], ["Si", 0.3333, 0.5, 0.1665], ["Si", 0.5, 0.8333, 0.1665], ["Si", 0.5, 0.3333, 0.1665], ["Si", 0.6667, 0.6667, 0.1665], ["Si", 0.8333, 0.0, 0.1665], ["Si", 0.6667, 0.1667, 0.1665], ["Si", 0.8333, 0.5, 0.1665], ["Si", 0.0, 0.8333, 0.1665], ["Si", 0.0, 0.3333, 0.1665], ["C", 1.0, 0.5, 0.1802], ["C", 0.1667, 0.8333, 0.1802], ["C", 0.0, 0.0, 0.1802], ["C", 0.1667, 0.3333, 0.1802], ["C", 0.3333, 0.6667, 0.1802], ["C", 0.3333, 0.1667, 0.1802], ["C", 0.5, 0.5, 0.1802], ["C", 0.6667, 0.8333, 0.1802], ["C", 0.5, 1.0, 0.1802], ["C", 0.6667, 0.3333, 0.1802], ["C", 0.8333, 0.6667, 0.1802], ["C", 0.8333, 0.1667, 0.1802], ["Si", 1.0, 0.5, 0.222], ["Si", 0.1667, 0.8333, 0.222], ["Si", 0.0, 0.0, 0.222], ["Si", 0.1667, 0.3333, 0.222], ["Si", 0.3333, 0.6667, 0.222], ["Si", 0.3333, 0.1667, 0.222], ["Si", 0.5, 0.5, 0.222], ["Si", 0.6667, 0.8333, 0.222], ["Si", 0.5, 1.0, 0.222], ["Si", 0.6667, 0.3333, 0.222], ["Si", 0.8333, 0.6667, 0.222], ["Si", 0.8333, 0.1667, 0.222], ["C", 0.1667, 0.6667, 0.2359], ["C", 0.3333, 0.0, 0.2359], ["C", 0.1667, 0.1667, 0.2359], ["C", 0.3333, 0.5, 0.2359], ["C", 0.5, 0.8333, 0.2359], ["C", 0.5, 0.3333, 0.2359], ["C", 0.6667, 0.6667, 0.2359], ["C", 0.8333, 0.0, 0.2359], ["C", 0.6667, 0.1667, 0.2359], ["C", 0.8333, 0.5, 0.2359], ["C", 0.0, 0.8333, 0.2359], ["C", 0.0, 0.3333, 0.2359], ["H", 0.1667, 0.6667, 0.2595], ["H", 0.3333, 0.0, 0.2595], ["H", 0.1667, 0.1667, 0.2595], ["H", 0.3333, 0.5, 0.2595], ["H", 0.5, 0.8333, 0.2595], ["H", 0.5, 0.3333, 0.2595], ["H", 0.6667, 0.6667, 0.2595], ["H", 0.8333, 0.0, 0.2595], ["H", 0.6667, 0.1667, 0.2595], ["H", 0.8333, 0.5, 0.2595], ["H", 0.0, 0.8333, 0.2595], ["H", 0.0, 0.3333, 0.2595], ["O", 0.0125, 0.0005, 0.6408], ["Sc", 0.336, 0.119, 0.7849], ["O", 0.9178, 0.1179, 0.709], ["O", 0.3526, 0.6944, 0.6418], ["O", 0.8476, 0.6869, 0.9623], ["N", 0.9946, 0.5086, 0.9612], ["O", 0.6508, 0.3128, 0.6408], ["Ge", 0.4894, 0.3315, 0.9503], ["N", 0.6261, 0.0968, 0.6934], ["Sc", 0.3209, 0.3701, 0.6678], ["N", 0.9023, 0.3996, 0.7625], ["N", 0.686, 0.8351, 0.9622], ["Ge", 0.8438, 0.8457, 0.9435], ["O", 0.3306, 0.4974, 0.8601], ["N", 0.3415, 0.6702, 0.9597], ["N", 0.7774, 0.1058, 0.793], ["O", 0.8148, 0.3287, 0.9162], ["Ge", 0.7512, 0.7623, 0.8723], ["O", 0.2961, 0.9669, 0.7029], ["Sc", 0.2133, 0.8281, 0.8447], ["Sc", 0.1535, 0.4914, 0.9403], ["O", 0.5486, 0.066, 0.7492], ["O", 0.3236, 0.1735, 0.6412], ["Ge", 0.1754, 0.5045, 0.8741], ["O", 0.8927, 0.5371, 0.8816], ["Sc", 0.0856, 0.4736, 0.7251], ["Sc", 0.5265, 0.6913, 0.9369], ["O", 0.5268, 0.1486, 0.8024], ["Sc", 0.4214, 0.7105, 0.8315], ["O", 0.2062, 0.9747, 0.817], ["N", 0.6837, 0.4931, 0.7907], ["Ge", 0.4616, 0.9899, 0.7142], ["O", 0.9108, 0.3455, 0.7011], ["O", 0.4118, 0.3148, 0.915], ["O", 0.9939, 0.9105, 0.7065], ["O", 0.4883, 0.6, 0.8065], ["O", 0.5621, 0.2738, 0.8666], ["O", 0.7083, 0.093, 0.8876], ["O", 0.6914, 0.4507, 0.7306], ["O", 0.3247, 0.186, 0.9648], ["Sc", 0.0031, 0.2737, 0.6706], ["Sc", 0.9472, 0.3349, 0.8031], ["Ge", 0.8363, 0.9265, 0.7102], ["O", 0.8198, 0.1607, 0.9638], ["O", 0.5169, 0.0026, 0.6395], ["O", 0.1915, 0.6176, 0.9035], ["Sc", 0.327, 0.4214, 0.777], ["N", 0.7124, 0.6115, 0.8461], ["Ge", 0.5133, 0.4296, 0.731], ["O", 0.0191, 0.3508, 0.8578], ["O", 0.1628, 0.3315, 0.9657], ["O", 0.1426, 0.855, 0.8829], ["O", 0.6196, 0.8111, 0.8586], ["O", 0.8228, 0.6537, 0.6403], ["Ge", 0.0731, 0.9692, 0.8813], ["Sc", 0.6736, 0.1459, 0.9364], ["O", 0.8038, 0.8199, 0.7992], ["O", 0.155, 0.3531, 0.7468], ["Sc", 0.2269, 0.3053, 0.8412], ["Ge", 0.8667, 0.5757, 0.8458], ["O", 0.0113, 0.4916, 0.6408], ["Ge", 0.5632, 0.7453, 0.7288], ["O", 0.9447, 0.6961, 0.7583], ["Sc", 0.5408, 0.8485, 0.6648], ["O", 0.1911, 0.4683, 0.6862], ["N", 0.6537, 0.3354, 0.9597], ["O", 0.8098, 0.3926, 0.8307], ["O", 0.4976, 0.9998, 0.9634], ["Ge", 0.4132, 0.1847, 0.8896], ["O", 0.4673, 0.8489, 0.7953], ["Sc", 0.1451, 0.1706, 0.7336], ["O", 0.496, 0.8344, 0.9118], ["Sc", 0.0289, 0.8589, 0.7916], ["O", 0.4896, 0.5012, 0.6383], ["N", 0.7368, 0.732, 0.9112], ["O", 0.5071, 0.4496, 0.6921], ["Sc", 0.1683, 0.0154, 0.6663], ["N", 0.4811, 0.5738, 0.7455], ["O", 0.1479, 0.3539, 0.806], ["Ge", 0.8226, 0.9738, 0.7788], ["O", 0.4979, 0.4959, 0.9634], ["O", 0.6573, 0.8059, 0.6384], ["O", 0.1914, 0.9523, 0.76], ["O", 0.1676, 0.8294, 0.643], ["O", 0.1837, 0.8451, 0.9629], ["Sc", 0.7843, 0.2015, 0.7291], ["O", 0.0152, 0.0047, 0.9141], ["Sc", 0.5817, 0.3337, 0.8239], ["Sc", 0.1548, 0.2017, 0.9335], ["O", 0.2109, 0.6361, 0.8423], ["O", 0.4427, 0.809, 0.7118], ["O", 0.1524, 0.3493, 0.9083], ["O", 0.189, 0.1936, 0.6903], ["O", 0.3705, 0.2934, 0.8135], ["Sc", 0.0964, 0.8172, 0.7269], ["N", 0.7259, 0.9061, 0.7442], ["O", 0.0054, 0.7038, 0.8237], ["O", 0.0071, 0.0392, 0.7713], ["O", 0.9227, 0.9099, 0.8579], ["N", 0.6693, 0.7807, 0.6937], ["Sc", 0.8555, 0.5152, 0.9341], ["O", 0.1118, 0.6597, 0.7075], ["O", 0.2381, 0.1447, 0.8727], ["N", 0.8231, 0.1662, 0.6427], ["O", 0.9948, 0.9996, 0.9649], ["O", 0.4312, 0.0611, 0.9112], ["N", 0.3646, 0.2737, 0.7505], ["Ge", 0.6681, 0.1707, 0.6565], ["Sc", 0.1617, 0.6386, 0.6655], ["Ge", 0.5657, 0.9253, 0.879], ["O", 0.1588, 0.3244, 0.6381], ["Ge", 0.5813, 0.0294, 0.7878], ["O", 0.4343, 0.9008, 0.8534], ["Sc", 0.6608, 0.6198, 0.6642], ["Ge", 0.81, 0.506, 0.7621], ["Sc", 0.3286, 0.8494, 0.9361], ["Sc", 0.82, 0.3088, 0.8745], ["Ge", 0.6676, 0.6359, 0.8072]]}, "definitions": "The barrier for holes is the channel's valence edge less the insulator's, and that for electrons is the insulator's conduction edge less the channel's. By our own rule, the glass's valence edge passes over one filled level for every 20 anions, which in oxides usually puts it 0.2 to 0.7 eV under the highest, and with nitrogen can put it further. Its conduction edge passes over up to as many empty levels that are spread over fewer than ten atoms.", "run_times": ["r²SCAN and HSE06 on the channel's crystal (8 atoms): 8 s on 16 vCPUs (Intel Xeon).", "melt, quench and vibrations of the glass with PET-MAD, 6 runs (114 atoms): 2,421 to 2,830 s each on 4 vCPUs (AMD EPYC).", "r²SCAN relaxation of the glass in the DFT code, 6 runs (114 atoms): 245 to 804 s each on 16 vCPUs (AMD EPYC, Intel Xeon).", "levels of the glass in the DFT code, once with HSE06 and twice with dielectric-dependent PBE0, 6 runs (114 atoms): 308 to 1,534 s each on 16 vCPUs (AMD EPYC, Intel Xeon).", "melt and quench of the insulator on the channel with PET-MAD, 10 runs (286 atoms): 560 to 1,545 s each on 16 vCPUs (AMD EPYC, Intel Xeon).", "r²SCAN relaxation of the stack in the DFT code, 10 runs (382 atoms): 212 to 466 s each on 16 vCPUs (AMD EPYC, Intel Xeon)."]}